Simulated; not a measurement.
{"formula": "Co8PdS8", "space_group": "Fm-3m", "property": "vacancy", "of": {"defect": "S vacancy", "site": ["S", "24e", 0.2493, 0, 0], "charge": 0}, "method": {"name": "r²SCAN supercell, relaxed in a fixed cell", "program": "dft", "known_error": "In 25 pure metals the vacancy's energy was 0.3 eV from the measured one on average and up to 1.1 eV off; no alloy or metallic compound was checked, and of magnetic compounds only two oxides, whose O vacancies were 0.3 and 0.9 eV too high."}, "notes": ["It is in an antiferromagnetic supercell of 68 atoms that repeats every 9.9 Å.", "In the compound the chemical potential of S is at most its element's, and wherever it is lower, the vacancy costs less by as much.", "An element's sites are numbered in the order in which the structure lists them."], "caution": "The crystal's structure or ground state is in some doubt; see the notes after the results.", "structure": {"cell": {"a": 9.933}, "sites": [["Co", "32f", 0.3736, 0.3736, 0.3736], ["Pd", "4a", 0, 0, 0], ["S", "8c", 0.25, 0.25, 0.25], ["S", "24e", 0.2493, 0, 0]], "relaxed_in": "r²SCAN", "starting_structure": "a calculated one from the Open Quantum Materials Database"}, "values": {"formation_energy_with_its_atom_put_in_its_element_eV": 3.75, "the_same_with_no_atom_moved_eV": 3.92, "element_as": "orthorhombic S₈ (space group Fddd)", "change_of_net_moment_muB": 3.2}, "ground_state": {"method": "r²SCAN", "program": "dft", "energy_above_hull_meV_per_atom": 53, "magnetic_order": "antiferromagnetic", "kind_of_order_is_decided_in_this_method": false}, "notes_on_the_results": {"notes": ["Of the sites that DFT relaxed, the cheapest is S2.", "Relaxing moves the nearest atoms: 4 Co by 0.09 Å inwards; 1 Pd by under 0.01 Å.", "A learned potential (PET-OMat) gave DFT its first guesses, and found no other low minimum by pushing the atoms around this vacancy. Also relaxed: another S2, 0.20 eV higher (its largest move is S's 0.05 Å); S1, 0.37 eV higher (its largest move is Co's 0.27 Å and its shortest new contact is Co–Co at 3.03 Å). That comparison is only on the relaxation's coarser k-points.", "The remaining notes are on the crystal's structure and ground state.", "The magnetic order is undecided, since the lowest states are too close to rank with confidence. DFT often gives a metal weak moments that the real one lacks, so this one's may not be real."]}, "run_times": {"this_property": ["The learned potential PET-OMat, relaxations of a supercell with a vacancy (67 atoms, 3 defect positions): 41 s on 16 vCPUs (Intel Xeon).", "r²SCAN relaxation in a fixed cell, 4 runs (3×3×3 k-mesh, spin-polarised): from 81 s to 4.0 min (both of those: 67 atoms, 5 steps) on 16 vCPUs, summing to 10 min.", "r²SCAN single point, 6 runs (spin-polarised): from 47 s (17 atoms, 8×8×8 k-mesh) to 2.1 min (67 atoms, 128 k-points) on 16 vCPUs, summing to 8.7 min.", "r²SCAN single point (17 atoms, 108 k-points, spin-polarised): 29 s on 4 vCPUs (AMD EPYC).", "Together these used 5.2 vCPU-hours.", "Its runs, timed or not, include those on the perfect crystal, but not any shared ones behind its element's energy."]}}